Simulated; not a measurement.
{"formula": "Tl3FeCl5", "space_group": "I422", "property": "altermagnetism and spin splitting", "method": {"name": "r²SCAN+U+rVV10 (U = 2.5 eV on Fe)", "program": "dft", "known_error": "Its classing of a given order agreed with a second analysis for all 137 antiferromagnets in our tests, and r²SCAN overstated the largest splitting by 40% in the one metal that we set against photoemission (Yang et al., arXiv:2405.12575)."}, "notes": ["These values belong to the calculated collinear order, which may well not be the real one, and another order would have others.", "A mean splitting is over a k-mesh with points where symmetry allows no splitting, which in our tests made it typically 5% too low, and can hide most of a small one.", "An element's sites are numbered as they come in the structure.", "The remaining notes are on the crystal's structure and ground state.", "In our tests on five chlorides and bromides, the gap in r²SCAN with a U was up to 1.5 eV too narrow.", "r²SCAN+U+rVV10 can choose the wrong magnetic order, or give one to a crystal that really has none.", "With a U, an order of the d orbitals can distort a crystal far more than it really does."], "caution": "Some of these results are doubtful; see the notes after them.", "structure": {"cell": {"a": 8.203, "c": 14.691}, "sites": [["Tl", "2a", 0, 0, 0], ["Tl", "2b", 0, 0, 0.5], ["Tl", "8j", 0.155, 0.655, 0.25], ["Fe", "4c", 0, 0.5, 0], ["Cl", "4e", 0, 0, 0.26], ["Cl", "16k", 0.152, 0.3368, 0.0961]], "relaxed_in": "r²SCAN+U+rVV10 (U = 2.5 eV on Fe)", "starting_structure": "a calculated one from the Materials Project"}, "values": {"is_altermagnet": true, "largest_spin_moment_within_a_sphere_μB": 3.49, "wave_type": "d", "mean_splitting_in_the_top_1_eV_of_filled_states_eV": 0.01, "mean_splitting_in_the_bottom_1_eV_of_empty_states_eV": 0.008, "largest_splitting_in_those_filled_states_eV": 0.083, "is_clearly_below_other_sorts_of_order": false, "best_other_order_less_best_altermagnet_meV_per_magnetic_atom": 0.3}, "ground_state": {"method": "r²SCAN+U+rVV10", "program": "dft", "energy_above_hull_meV_per_atom": 27, "magnetic_order": "antiferromagnetic"}, "notes_on_the_results": {"notes": ["In the calculated order, spins are opposed in all of the Fe–Fe pairs at 5.80 Å and in all at 7.35 Å. The real crystal's pattern can be another.", "It is an altermagnet, of d-wave type. No translation or inversion takes one spin's atoms to the other's, but a fourfold rotation does. So the two spins' bands are split, with a sign that changes across two surfaces through Γ. Of the orders that were searched, the best that isn't an altermagnet lies within 0.5 meV per Fe of it, which is too close to rank. That compares the best order of each sort on the structure and k-points of the search's rougher runs, and so leaves out what each gains by relaxing. An order that alternates from cell to cell is no altermagnet. For each of the 3 distinct ways to double the cell, the one that is most like this order was also run, with no atom moved from this order's own relaxed structure. The lowest of those, which alternates across the (001) planes, lies within 0.5 meV per Fe of it, which is too close to rank. The energy that is given for the best other order counts the lowest of the doubled cells too.", "The splittings leave out spin–orbit coupling, and are between each band and the same band of the other spin at its k-point. The largest splitting found in the top 1 eV of the filled states is 0.083 eV, between −0.42 and −0.34 eV from the valence top, at a point near k = (0.27, 0, 0.93). Bands are paired in order of energy, which understates a splitting where they cross. Here k is in the reciprocal axes of the conventional cell.", "Its class and wave type belong to the distorted crystal, and can be others in space group I4/mcm, with which the relaxation began.", "The remaining notes are on the crystal's structure and ground state.", "The crystal's relaxation began in space group I4/mcm with 18 atoms in the primitive cell, and didn't keep that symmetry."]}, "run_times": {"this_property": ["r²SCAN+U+rVV10 single point, 4 runs (spin-polarised): from 25 s (18 atoms, 4×4×4 k-mesh) to 71 s (36 atoms, 32 k-points) on 16 vCPUs (AMD EPYC), summing to 2.9 min."]}}